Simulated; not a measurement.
{"formula": "FeCo7Ni2", "space_group": "P-1", "property": "magnetocrystalline anisotropy and orbital moments", "method": {"name": "r²SCAN with spin–orbit coupling, in the projected form, by second variation, summed by tetrahedra, without the spins' canting", "program": "dft", "known_error": "On 20 ferromagnetic metals in our tests, given their measured structures and orders, it had the measured easy direction for 16 and the anisotropy constant within a factor of two for 10, but another order can reverse its sign. r²SCAN has no unique form for spins that can tilt. On 60 random magnets with small cells, in the DFT code but with smearing, older PAW data and coarser k-meshes, the spin–orbit part in its multicollinear form, which we trust less, differed from the projected form's by a median of 21%, and had the other sign for 6."}, "notes": ["The anisotropy field is 2K/M, the magnetic hardness is √(K/μ₀M²), and the bound on the energy product is for a coercivity as large as that field.", "The anisotropy is for 0 K, and includes the dipolar energy. We haven't tested the orbital moments against measurements.", "An element's sites are numbered as they come in the structure.", "The remaining notes are on the crystal's structure and ground state.", "r²SCAN puts the magnetic metals Cr, Fe and Co too low in energy beside many of their compounds, so one that has been made can seem unstable, most of all where that element is among its competing phases.", "r²SCAN can give a metal moments that are too large, or that the real one lacks, and can choose the wrong order."], "values": {"anisotropy_constant_MJ_per_m3": 0.91, "anisotropy_energy_meV_per_magnetic_atom": 0.061, "easy_axis": "[4 −3 0]", "hard_axis": "[0.79 1 0.84]", "direction_is_clear_of_the_k_point_error": true, "anisotropy_field_T": 1.2, "magnetic_hardness_parameter": 0.58, "bound_on_the_energy_product_kJ_per_m3": 674, "spin_magnetisation_T": 1.84, "orbital_moments_μB": {"spins along [4 −3 0]": {"Fe": 0.062, "Co1": 0.08, "Co2": 0.081, "Co3": 0.084, "Co4": 0.088, "Ni": 0.046}, "spins along [0.83 1 −0.62]": {"Fe": 0.049, "Co1": 0.079, "Co2": 0.076, "Co3": 0.075, "Co4": 0.08, "Ni": 0.047}}}, "structure": {"cell": {"a": 4.314, "b": 4.295, "c": 6.558, "alpha": 109.31, "beta": 102.88, "gamma": 99.27}, "sites": [["Fe", "1a", 0, 0, 0], ["Co", "1f", 0.5, 0, 0.5], ["Co", "2i", 0.1012, 0.2049, 0.6981], ["Co", "2i", 0.2022, 0.4029, 0.4046], ["Co", "2i", 0.3075, 0.6032, 0.102], ["Ni", "2i", 0.3984, 0.8008, 0.7996]], "relaxed_in": "r²SCAN", "starting_structure": "a calculated one from the Alexandria database"}, "ground_state": {"method": "r²SCAN", "program": "dft", "energy_above_hull_meV_per_atom": 59, "magnetic_order": "ferromagnetic"}, "notes_on_the_results": {"notes": ["Spin–orbit coupling is added to the collinear state by second variation. In r²SCAN the spin moments within atomic spheres are Fe 2.96, Co1 1.95, Co2 1.94, Co3 1.96, Co4 1.96, Ni 0.75 μB. The magnetic atoms are taken to be those of Fe, Co1, Co2, Co3, Co4 and Ni.", "The easiest direction is [4 −3 0]. Spins along [0.83 1 −0.62] cost 0.061 meV per magnetic atom more, and along [0.79 1 0.84], the hardest, 0.068. The barrier between the first two is K = 0.91 MJ/m³, to within about 0.04 from the k-points and how they are summed.", "In meV per magnetic atom, the energy along [0.83 1 −0.62] less that along [4 −3 0] is made of +0.057 from spin–orbit coupling in second variation with smearing, +0.005 from removing the smearing and −0.001 from the dipolar fields between the atoms (without a sample's shape). Half the change in each element's spin–orbit energy is Fe +0.011, Co +0.067, Ni −0.022. That splits what two elements cause together equally between them, and would add up to the first part if second order were exact.", "Orbital moments are means over a site's atoms, projected on orthogonalised (Löwdin) atomic orbitals, in second variation, and positive where parallel to the atom's spin.", "The dipolar part is summed over the spin density of the run without spin–orbit coupling. It leaves out each atom's field on itself, taking an atom to be all the points that lie nearest to it.", "In its projected form, r²SCAN sees the spin density only along the direction that is being tested, so a tilt of the spins away from that direction has no exchange field. Symmetry lets the spins cant when they lie along some of these directions. The projected form leaves out the energy of that canting, which can exceed the whole anisotropy, and reverse its sign.", "The finest k-mesh has 3,696 points. The directions' energies are summed on it by tetrahedra, which have no smearing but converge more slowly with the k-mesh. The density, the spin and orbital moments and the elements' shares have a Gaussian smearing of 0.1 eV. The PAW data and the cutoff, of 561 eV, are the defaults of the DFT code."]}, "run_times": {"this_property": ["r²SCAN single point (10 atoms, 462 k-points, spin-polarised): 55 s on 8 vCPUs (Intel Xeon).", "NumPy and SciPy, dipolar sum over the spin density: 3 s on 8 vCPUs (Intel Xeon).", "r²SCAN single point with force-theorem magnetic anisotropy, continued from the converged state (10 atoms, 462 k-points, 3,696-point k-mesh for the non-self-consistent bands, spin-polarised): 12 min on 8 vCPUs (Intel Xeon).", "Together these used 1.7 vCPU-hours."]}}